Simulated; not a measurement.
{"formula": "LuCu6O8", "space_group": "Fm-3m", "property": "relaxed structure and formation energy", "method": {"name": "r²SCAN", "program": "dft", "known_error": "On oxides and halides in our tests, it missed measured formation enthalpies by 0.07 eV per atom and volumes by 1% on average. Its competing phases and elements may have used any of our builds. Put on one zero, their energies agreed within 0.13 meV per atom in nine of ten, but about one magnetic run in fifty ended in another state."}, "notes": ["A learned potential took the relaxation's first steps, and DFT finished it. No distortion of lower symmetry was looked for, except any that an order of spins or orbitals brings, so the crystal may be unstable against one.", "The hull is built from a list of measured and predicted phases of these elements, in the same method. Most of those were relaxed by a learned potential and then loosely by DFT, which in a few left the potential's cell as it was.", "In our tests the cohesive energies of 22 transition metals missed by 0.4 eV per atom on average, and a compound carries its elements' errors in proportion.", "The formation energy is relative to hcp Lu (ferromagnetic in r²SCAN, unlike the real metal; the moments lower that metal by about 25 meV per Lu atom), fcc Cu and O₂ molecules.", "Our list of phases has no other structure of this formula, so none was compared.", "Without a U, r²SCAN can turn an insulating oxide or halide with moments into a metal.", "r²SCAN can give a metal moments that are too large, or that the real one lacks, and can choose the wrong order."], "caution": "Some of these results are doubtful; see the notes after them.", "values": {"formation_energy_eV_per_atom": -1.248, "energy_above_hull_meV_per_atom": 44, "cohesive_energy_eV_per_atom": 4.61, "band_gap_eV": 0.0, "states_at_fermi_level_per_eV_per_atom": 0.09, "unenhanced_sommerfeld_coefficient_mJ_per_K2_per_mol_of_atoms": 0.22, "density_g_per_cm3": 5.86, "volume_Å3_per_atom": 12.92, "magnetic_order": "ferrimagnetic", "kind_of_order_is_decided_in_this_method": true, "net_moment_μB_per_formula_unit": 0.92, "dimensions_of_bonding": 3, "is_polar": false, "nearest_neighbours_Å": {"Cu–O": 1.91, "Lu–O": 2.28}, "neighbours": {"Lu": "8 O at 2.28 Å [LuO₈ cube]", "Cu": "4 O at 1.91 Å [CuO₄ square, angles 87 to 93°]", "O": "3 Cu at 1.91 Å and 1 Lu at 2.28 Å"}, "shortest_distances_of_other_pairs_Å": {"Lu–Cu": 3.25, "Cu–Cu": 3.25}, "lowest_mixture_of_other_formulas": [{"formula": "CuO", "space_group": "C2/c", "share_of_atoms": 0.533, "formation_energy_eV_per_atom": -0.771, "structure_is_from": "the Materials Project"}, {"formula": "LuCu2O4", "space_group": "I4_1/a", "share_of_atoms": 0.467, "formation_energy_eV_per_atom": -1.887, "structure_is_from": "the Materials Project"}], "energy_above_that_mixture_meV_per_atom": 44}, "structure": {"cell": {"a": 9.185}, "sites": [["Lu", "4a", 0, 0, 0], ["Cu", "24d", 0, 0.25, 0.25], ["O", "32f", 0.1432, 0.1432, 0.1432]], "relaxed_in": "r²SCAN", "before_relaxation": {"source": "a calculated one, made by putting other elements into a structure from the Materials Project or the Crystallography Open Database and relaxing it with the learned potential PET-OMat", "space_group": "Fm-3m", "cell": {"a": 9.255}, "sites": [["Lu", "4a", 0, 0, 0], ["Cu", "24d", 0, 0.25, 0.25], ["O", "32f", 0.1426, 0.1426, 0.1426]]}}, "notes_on_the_results": {"notes": ["The states at the Fermi level are averaged over about 0.1 eV. Its bands overlap so little that this average may be what gives it most of them, so they and the Sommerfeld coefficient are only rough.", "Through its 8 O, Lu shares edges with 12 Cu. Through its 4 O, Cu shares edges with 2 Lu, and corners with 8 Cu (Cu–O–Cu 116°).", "In its magnetic order, a distortion strains the crystal by up to 0.4% and shifts atoms by up to 0.02 Å, which is averaged out in the structure that is given. Before that averaging, half of Cu has 4 O (2 at 1.91 and 2 at 1.93 Å) and half has 4 O at 1.90 Å.", "It has no gap, as the valence and conduction bands overlap, by at least 0.18 eV."]}, "run_times": {"relaxation_and_ground_state": ["r²SCAN single point, 10 runs (15 atoms): from 5 s (5×5×5 k-mesh, light settings) to 23 s (6×6×6 k-mesh, spin-polarised, light settings) on 4 vCPUs (AMD EPYC), summing to 2.3 min.", "r²SCAN single point, 7 runs (spin-polarised): from 10 s (15 atoms, 5×5×5 k-mesh, light settings) to 76 s (30 atoms, 256 k-points) on 16 vCPUs (AMD EPYC), summing to 3.1 min.", "r²SCAN relaxation, 3 runs (spin-polarised): from 9 s (15 atoms, 6×6×6 k-mesh, 4 steps) to 90 s (30 atoms, 96 k-points, 6 steps) on 16 vCPUs (AMD EPYC), summing to 1.9 min.", "r²SCAN single point, 2 runs (spin-polarised, light settings): 39 s (15 atoms, 5×5×5 k-mesh) and 49 s (30 atoms, 108 k-points) on 16 vCPUs (AMD EPYC).", "r²SCAN single point with band energies, 5 runs (15 atoms, 8×8×8 k-mesh, spin-polarised): from 15 s (bands at 11 k-points) to 39 s (bands at 419 k-points) on 16 vCPUs (AMD EPYC), summing to 2.0 min.", "Together these used 2.4 vCPU-hours."]}}